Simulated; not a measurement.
{"formula": "AuScO3", "space_group": "Cmmm", "property": "elastic stiffness", "method": {"name": "r²SCAN, from the stresses under strains of about 1% with the atoms relaxed, at 0 K", "program": "dft", "known_error": "In our tests of r²SCAN on semiconductors and insulators without moments, the bulk modulus was typically 6% from the measured one (167 crystals), and the shear modulus 4%, mostly too high (57)."}, "notes": ["The constants are the independent ones, in Voigt's notation, with x along a and y in the plane of a and b.", "The first three moduli are a polycrystal's, as Hill's means of Reuss's and Voigt's bounds, and they give the sound speeds and the Debye temperature. The hydrostatic bulk modulus is a single crystal's, in the limit of zero pressure. The minimum conductivity is Cahill's estimate of what vibrations alone would carry in the same solid fully disordered, at high temperature, and isn't the crystal's.", "An elastically stable crystal can still have unstable vibrations.", "The values leave out spin–orbit coupling."], "caution": "Some of these results are doubtful; see the notes after them.", "values": {"bulk_modulus_GPa": 159, "shear_modulus_GPa": 56.4, "young_modulus_GPa": 151, "poisson_ratio": 0.34, "elastically_stable": true, "elastic_constants_GPa": {"C11": 191, "C12": 137, "C13": 78.7, "C22": 277, "C23": 122, "C33": 338, "C44": 37.1, "C55": 23.7, "C66": 117}, "density_g_per_cm3": 7.49, "hydrostatic_bulk_modulus_GPa": 154, "bulk_modulus_bounds_GPa": [154, 165], "shear_modulus_bounds_GPa": [45.9, 66.8], "universal_anisotropy_index": 2.4, "bulk_over_shear_modulus": 2.82, "young_moduli_along_x_y_z_GPa": [122, 165, 281], "linear_compressibilities_along_x_y_z_per_TPa": [3.83, 0.96, 1.72], "longitudinal_sound_speed_km_per_s": 5.59, "transverse_sound_speed_km_per_s": 2.74, "mean_sound_speed_km_per_s": 3.08, "debye_temperature_K": 392, "minimum_lattice_thermal_conductivity_W_per_m_K": 1.1}, "structure": {"cell": {"a": 8.07, "b": 10.085, "c": 3.159}, "sites": [["Au", "2a", 0, 0, 0], ["Au", "2b", 0.5, 0, 0], ["Sc", "4f", 0.25, 0.25, 0.5], ["O", "4j", 0, 0.1312, 0.5], ["O", "8p", 0.1697, 0.3604, 0]], "relaxed_in": "r²SCAN", "starting_structure": "a calculated one from the Alexandria database"}, "ground_state": {"method": "r²SCAN", "program": "dft", "energy_above_hull_meV_per_atom": 49, "magnetic_order": "none"}, "notes_on_the_results": {"notes": ["The crystal is so anisotropic that its polycrystal's shear modulus, and what follows from that, is only a rough guide.", "The remaining notes are on the crystal's structure and ground state.", "In our tests on compounds of Rh, Ir, Pd, Pt or Au with oxygen or a halogen, so narrow a gap in r²SCAN was typically 45 to 65% narrower than HSE06's, which may itself be too wide."]}, "run_times": {"this_property": ["r²SCAN relaxation in a fixed cell for the elastic constants, 6 runs (10 atoms, 150 k-points, 4 steps): 9 to 13 s each on 16 vCPUs (AMD EPYC), summing to 65 s.", "r²SCAN relaxation in a fixed cell for the elastic constants (10 atoms, 150 k-points, 1 step): 14 s on 4 vCPUs (AMD EPYC).", "Together these used 18 vCPU-minutes."]}}